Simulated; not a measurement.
{"formula": "Bi2Ge3Te6", "space_group": "R-3m", "property": "one free layer's structure and bands, and the energy to peel it off the crystal", "method": {"name": "r²SCAN+rVV10, with HSE06 for the gap that is marked so", "program": "dft", "known_error": "In our tests its exfoliation energies lay within the wide scatter of measurements for three crystals and 35% under the one measurement for a fourth, the gaps of 11 monolayers were on average a fifth narrower than tunnelling spectra give on a substrate (which itself narrows them), and the ionisation energies of three dichalcogenides were within 0.15 eV of the usual values on a substrate, so that with the narrow gaps their affinities came out 0.4 to 0.6 eV too large, while wide-gap BN's ionisation energy was 1.5 eV too small. Those tests were all without HSE06."}, "notes": ["The layer's other figures leave out spin–orbit coupling.", "The shortest contact between the crystal's layers is Te–Te.", "The layer was relaxed with about 14 Å of vacuum between its images, keeping its symmetry, and wasn't tested for distortions or unstable vibrations. Its cell is converged to about 0.3% by its stress, with any steps made between relaxations in fixed cells.", "The space group and the ground state are the bulk crystal's, as are the sizes of the errors in the later notes, though their warnings about the method hold for the layer too.", "The remaining notes are on the crystal's structure and ground state.", "The ground state's two gaps alone don't show whether spin–orbit coupling has inverted the bands.", "Without spin–orbit coupling, the gap in r²SCAN+rVV10 of a compound of Pb, Bi or Po can be far wider than the real one, as it is in PbTe and Bi₂Te₃.", "With spin–orbit coupling a gap in r²SCAN+rVV10 is usually too narrow, unless the bands are inverted, so it needn't be nearer the real one than the gap without."], "caution": "Some of these results are doubtful; see the notes after them.", "values": {"exfoliation_energy_meV_per_Å2": 19.5, "exfoliation_energy_meV_per_atom": 28, "layer_band_gap_eV": 0.84, "layer_gap_is_direct": true, "layer_valence_top_at": "a point near Γ", "layer_conduction_bottom_at": "a point near Γ", "layer_band_gap_hse06_eV": 1.11, "layer_band_gap_with_spin_orbit_eV": 0.27, "layer_ionisation_energy_eV": 5.02, "layer_electron_affinity_eV": 4.18, "layer_magnetic_order": "none", "layer_thickness_between_outermost_nuclei_Å": 17.88, "layer_strain_when_freed_percent": -0.2, "layer_spacing_in_the_crystal_Å": 20.9, "shortest_contact_between_layers_Å": 3.93}, "structure": {"free_layer": {"layer_group_in_its_standard_setting": "p-3m1", "cell": {"a": 4.274, "b": 4.274, "gamma": 120.0}, "columns": ["element", "x", "y", "height_Å"], "atoms": [["Bi", 0.6667, 0.3333, -7.177], ["Bi", 0.3333, 0.6667, 7.177], ["Ge", 0.3333, 0.6667, -3.388], ["Ge", 0.0, 0.0, 0.0], ["Ge", 0.6667, 0.3333, 3.388], ["Te", 0.3333, 0.6667, -8.938], ["Te", 0.0, 0.0, -5.044], ["Te", 0.6667, 0.3333, -1.685], ["Te", 0.3333, 0.6667, 1.685], ["Te", 0.0, 0.0, 5.044], ["Te", 0.6667, 0.3333, 8.938]], "relaxed_in": "r²SCAN+rVV10"}, "bulk_crystal": {"cell": {"a": 4.282, "c": 62.696}, "sites": [["Bi", "6c", 0, 0, 0.4475], ["Ge", "3a", 0, 0, 0], ["Ge", "6c", 0, 0, 0.2795], ["Te", "6c", 0, 0, 0.0803], ["Te", "6c", 0, 0, 0.191], ["Te", "6c", 0, 0, 0.3602]], "relaxed_in": "r²SCAN+rVV10", "starting_structure": "a guess, made by putting other elements into another crystal's structure, and relaxing or resizing it with learned potentials"}}, "ground_state": {"method": "r²SCAN+rVV10", "program": "dft", "energy_above_hull_meV_per_atom": 43, "magnetic_order": "none"}, "notes_on_the_results": {"notes": ["Where the edges lie is less sure than the gap, since other valleys may come close.", "In HSE06, by the DFT code, at the same positions and without spin–orbit coupling, the layer's gap is 1.11 eV, direct or nearly so. The crystal's gap in HSE06 is 0.94 eV.", "In the DFT code's r²SCAN+rVV10, the layer's gap is 0.27 eV with spin–orbit coupling and 0.84 eV without. The gaps alone don't show whether it has inverted the bands."]}, "run_times": {"this_property": ["r²SCAN+rVV10 single point, 7 runs (11 atoms): from 9 s (36 k-points, cell with vacuum) to 26 s (128 k-points) on 4 vCPUs (AMD EPYC), summing to 1.8 min.", "r²SCAN+rVV10 single point (11 atoms, 128 k-points): 13 s on 16 vCPUs (AMD EPYC).", "r²SCAN+rVV10 relaxation in a fixed cell, 3 runs (11 atoms, 64 k-points, cell with vacuum): from 8 s (4 steps) to 10 s (6 steps) on 16 vCPUs (AMD EPYC), summing to 28 s.", "r²SCAN+rVV10 single point with band energies, 10 runs (11 atoms, 64 k-points, cell with vacuum): from 7 s (bands at 21 k-points) to 12 s (bands at 52 k-points) on 16 vCPUs (AMD EPYC), summing to 96 s.", "r²SCAN+rVV10 single point with band energies, 2 runs (11 atoms, 64 k-points, bands at 14 k-points, cell with vacuum): 14 to 16 s each on 4 vCPUs (AMD EPYC).", "HSE06 single point with band energies, 2 runs (11 atoms, 49 k-points, bands at 8 k-points): 37 s and 61 s (cell with vacuum) on 16 vCPUs (AMD EPYC).", "r²SCAN+rVV10+SOC single point with band energies, 2 runs (11 atoms, 36 k-points, cell with vacuum): 27 s (with a search for the band edges over many further k-points) and 31 s (bands at 12 k-points) on 16 vCPUs (AMD EPYC).", "Together these used 87 vCPU-minutes."]}}